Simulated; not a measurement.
{"formula": "NbPt", "space_group": "Pmma", "property": "a calculation that gave no result", "of": {"calculation": "magnetocrystalline anisotropy", "settings": {"functional": "r2SCAN", "self-consistent": false}}, "method": {"name": "magnetocrystalline anisotropy, for the crystal as relaxed in r²SCAN", "program": "dft"}, "notes": ["The remaining notes are on the crystal's structure and ground state.", "A real form can lie above another if it is made at high pressure or temperature. DFT can also misrank two forms, as r²SCAN puts rutile above anatase, and hcp Co above bcc."], "caution": "The crystal's structure or ground state is in some doubt; see the notes after the results.", "structure": {"cell": {"a": 4.644, "b": 2.781, "c": 5.036}, "sites": [["Nb", "2e", 0.25, 0, 0.1795], ["Pt", "2f", 0.25, 0.5, 0.6727]], "relaxed_in": "r²SCAN", "starting_structure": "a calculated one from the Materials Project"}, "ground_state": {"method": "r²SCAN", "program": "dft", "energy_above_hull_meV_per_atom": 20, "magnetic_order": "ferromagnetic", "kind_of_order_is_decided_in_this_method": false}, "notes_on_the_results": {"notes": ["The anisotropy is not settled, since the spins' response to spin–orbit coupling could not be solved.", "The remaining notes are on the crystal's structure and ground state.", "The crystal lies 20 meV per atom above another structure of this formula, one built by analogy with a form of VPt, in space group P4/mmm.", "The magnetic order is undecided, since the lowest states are too close to rank with confidence. DFT often gives a metal weak moments that the real one lacks, so this one's may not be real."]}, "run_times": {"this_calculation": ["r²SCAN single point with force-theorem magnetic anisotropy, stopped by an error (4 atoms, 686 k-points, spin-polarised): 9 s on 16 vCPUs (AMD EPYC)."]}}